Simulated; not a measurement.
{"material": "amorphous Ta₆₆Bi₁₄La₁₂Zr₈ oxide", "family": "optical oxide films and glasses", "design": {"base": "Ta", "second": "La", "second_percent": 12, "third": "Zr", "third_percent": 8, "fourth": "Bi", "fourth_percent": 14}, "nominal_atomic_percent": {"Bi": 4.38, "La": 3.75, "O": 68.75, "Ta": 20.62, "Zr": 2.5}, "method": "One cell of this glass, which learned potentials quenched from the melt and DFT then relaxed. One cell's values scatter about the glass's. Springs kept the hot anions from pairing. So fast a quench leaves more disorder than a real glass has, and the composition may really crystallise or unmix. VASP then calculated the cells in r²SCAN+rVV10 at one k-point, without spin. A cell counts as relaxed if no force is over 0.15 eV/Å. A learned potential proposes how the ions follow a strain or a field, and directions in which it slides are pinned. That can leave one cell's modulus a fifth too high. The moduli are Voigt's averages, an upper bound. Neighbours are counted within 1.32 times the cation's usual distance to its three nearest anions, and their means are over the cations. The mean bond length averages each kind of bond's median. The formation energy is from the elements' crystals and molecules, whose runs had their own cutoff and k-meshes, with no correction. The electrons' responses are plain r²SCAN's. The spectrum is of independent electrons on a finer mesh, with the empty bands raised by HSE06's shift. Tauc's line is fitted where α is 30,000 to 200,000 per cm, and no gap is given where it ends well below the cells' lowest transitions. The index is at 633 nm, from ε∞ in a finite field, with that spectrum's dispersion.", "check_against_measurements": {"summary": "Against measurements on dense films and bulk glasses of oxides and oxynitrides, this method's mean error, and its root-mean-square error in a change, were: density 1% low and 5% (45 cases); Young's modulus 18% low and 21% (29 cases); index 1% high and 3% (34 cases); dielectric constant κ 3% low and 37% (76 cases); Tauc gap 13% low and 23% (31 cases, and 1 with no value). Over amorphous materials of all sorts, they were 1% high and 2% for 50 bond lengths, and 1% high and 13% for 53 coordination numbers. No formation energy or thermal conductivity was compared.", "properties": {"density": {"bar": "met", "least_change_taken_as_resolved": "12%"}, "Young's modulus": {"bar": "missed, with an error in a change of 21% (23% among films), against a bar of 11% and 64% for predicting no change", "least_change_taken_as_resolved": "26%"}, "refractive index": {"bar": "missed, with an error in a change of 4.1% among films, against a bar of 3.5% and 19% for predicting no change", "least_change_taken_as_resolved": "7%"}, "dielectric constant κ": {"bar": "missed, with an error in a change of 37% (45% among films), against a bar of 15% and 90% for predicting no change", "least_change_taken_as_resolved": "57%"}, "Tauc gap": {"bar": "missed, with an error in a change of 23%, against a bar of 9% and 39% for predicting no change", "least_change_taken_as_resolved": "26%"}, "mean bond length": {"bar": "missed, with an error in a change of 2.7% among films, against a bar of 2% and 22% for predicting no change", "least_change_taken_as_resolved": "4%"}, "mean coordination number": {"bar": "missed, with an error in a change of 13% (15% among films), against a bar of 10% and 69% for predicting no change", "least_change_taken_as_resolved": "17%"}}}, "atoms_in_the_cell": {"Bi": 4, "La": 3, "O": 69, "Ta": 21, "Zr": 3}, "density_g_per_cm3": 7.678, "youngs_modulus_gpa": 102.202, "mean_coordination": 6.097, "mean_bond_length_angstrom": 2.112, "formation_energy_ev_per_atom": -2.993, "static_dielectric_constant": 25.007, "refractive_index": 2.174, "tauc_gap_ev": 4.422, "bulk_modulus_gpa": 58.129, "shear_modulus_gpa": 42.338, "electronic_dielectric_constant": 4.523, "hse06_gap_between_levels_at_gamma_ev": 4.202, "failures": [], "structure_from_the_learned_potential": {"cubic_cell_side_angstrom": 11.395, "positions_angstrom": {"Bi": [[0.925, 10.867, 0.621], [8.644, 2.567, 6.478], [8.161, 8.254, 7.416], [1.712, 5.033, 6.113]], "La": [[8.199, 4.612, 0.675], [6.672, 8.173, 10.775], [4.326, 8.245, 7.827]], "O": [[6.062, 0.624, 10.324], [2.571, 9.943, 7.358], [10.84, 0.66, 10.519], [6.874, 4.607, 9.834], [7.383, 10.069, 0.543], [4.437, 10.93, 5.711], [2.207, 11.222, 10.349], [3.973, 2.145, 6.69], [8.892, 4.344, 8.057], [0.287, 5.798, 4.175], [9.852, 3.031, 1.237], [7.57, 3.202, 2.647], [9.011, 0.226, 8.439], [0.671, 5.758, 9.469], [1.671, 1.209, 1.546], [5.799, 5.392, 2.708], [3.836, 3.139, 2.228], [8.239, 6.339, 6.375], [6.049, 3.224, 0.675], [6.272, 8.626, 6.227], [3.074, 6.58, 3.139], [0.034, 10.186, 8.462], [8.791, 5.747, 3.079], [8.422, 6.966, 0.535], [1.947, 8.456, 9.635], [4.705, 3.156, 9.535], [10.952, 6.413, 1.484], [0.746, 3.026, 11.228], [2.587, 9.45, 0.9], [2.819, 4.32, 10.956], [9.367, 3.757, 4.788], [10.887, 5.289, 6.785], [3.768, 1.6, 11.36], [4.351, 0.181, 8.419], [9.828, 9.295, 2.246], [10.859, 7.537, 8.096], [10.634, 2.519, 8.851], [2.49, 4.353, 8.052], [8.31, 2.475, 10.621], [9.76, 7.81, 4.326], [1.508, 1.005, 7.89], [6.947, 9.687, 8.976], [6.475, 7.135, 8.341], [4.461, 9.473, 10.282], [2.336, 7.293, 7.248], [4.768, 7.661, 0.859], [3.896, 4.82, 5.354], [4.969, 8.822, 3.963], [7.477, 8.278, 2.597], [0.464, 8.85, 5.921], [4.017, 6.662, 9.758], [10.121, 4.622, 10.503], [8.916, 0.582, 2.069], [11.186, 10.93, 4.113], [11.066, 2.099, 3.448], [8.512, 1.343, 4.595], [10.665, 0.987, 6.493], [0.985, 8.274, 3.032], [2.071, 0.481, 5.192], [6.907, 4.016, 6.469], [8.703, 6.611, 9.044], [1.08, 2.994, 5.611], [6.848, 2.026, 8.365], [6.902, 10.747, 3.588], [1.51, 4.519, 1.863], [6.966, 11.146, 6.565], [1.922, 6.769, 0.576], [5.568, 2.9, 4.429], [5.131, 4.966, 7.771]], "Ta": [[4.053, 11.362, 10.218], [1.246, 6.272, 2.633], [2.547, 2.729, 0.875], [5.655, 3.557, 2.659], [3.017, 8.064, 11.153], [7.181, 0.101, 8.371], [1.022, 8.581, 7.829], [0.417, 1.378, 5.015], [7.185, 5.294, 8.074], [11.065, 0.637, 8.407], [8.105, 10.257, 2.184], [6.354, 2.551, 10.25], [3.728, 4.773, 9.298], [3.0, 0.372, 6.858], [10.273, 2.486, 10.761], [11.221, 9.091, 4.21], [10.347, 5.658, 8.607], [9.18, 2.19, 3.122], [4.976, 3.614, 6.15], [9.143, 7.372, 2.234], [5.91, 10.076, 5.081]], "Zr": [[4.872, 7.253, 2.784], [9.683, 5.707, 5.041], [0.629, 5.118, 11.34]]}}, "structure_relaxed_by_dft": {"cubic_cell_side_angstrom": 11.162, "positions_angstrom": {"Bi": [[0.9, 10.521, 0.296], [8.179, 2.258, 6.091], [8.272, 8.134, 7.14], [1.718, 5.107, 5.996]], "La": [[7.87, 4.539, 0.816], [6.654, 7.893, 10.293], [4.376, 8.317, 7.363]], "O": [[5.869, 0.592, 10.146], [2.383, 9.719, 7.429], [10.458, 0.544, 10.32], [6.571, 4.57, 9.724], [7.371, 9.794, 0.307], [4.248, 10.281, 5.781], [2.095, 0.096, 9.762], [3.879, 2.006, 6.735], [8.645, 4.161, 7.945], [0.379, 5.834, 4.122], [9.685, 3.158, 1.353], [7.363, 2.931, 2.623], [8.595, 0.426, 8.159], [0.701, 5.568, 9.363], [1.512, 1.008, 1.472], [5.783, 5.2, 2.785], [3.661, 2.893, 2.46], [8.232, 6.184, 6.245], [5.739, 3.2, 0.778], [6.634, 8.671, 5.665], [3.291, 6.498, 3.19], [10.977, 9.975, 8.215], [8.616, 5.631, 3.012], [8.246, 6.855, 0.549], [1.647, 8.375, 9.759], [4.371, 3.007, 9.405], [10.775, 6.417, 1.487], [0.659, 2.909, 0.0], [3.142, 9.754, 0.462], [2.692, 4.181, 10.871], [9.203, 3.535, 4.566], [10.722, 5.05, 6.687], [3.7, 1.458, 0.143], [4.443, 11.133, 8.252], [9.664, 9.184, 2.241], [10.548, 7.311, 8.027], [10.51, 2.527, 8.819], [2.285, 4.083, 7.858], [8.034, 2.427, 10.545], [9.56, 7.652, 4.269], [1.2, 0.927, 7.26], [6.872, 9.509, 8.535], [6.331, 7.041, 7.864], [4.466, 9.039, 9.72], [2.385, 7.111, 7.417], [4.834, 7.514, 0.83], [3.822, 4.57, 5.113], [4.781, 8.782, 3.794], [7.267, 8.165, 2.579], [0.572, 8.355, 5.89], [3.861, 6.508, 9.636], [9.84, 4.537, 10.383], [8.888, 0.607, 1.726], [10.974, 10.65, 4.519], [10.989, 1.864, 3.422], [8.404, 0.985, 4.321], [10.19, 1.345, 6.349], [1.147, 8.275, 2.949], [2.287, 0.54, 4.973], [6.694, 4.181, 6.204], [8.422, 6.462, 8.889], [1.182, 3.104, 5.379], [6.518, 2.173, 8.214], [6.515, 10.766, 3.112], [1.522, 4.463, 1.96], [6.536, 0.146, 6.284], [2.031, 6.741, 0.715], [5.578, 2.56, 4.543], [4.904, 4.811, 7.699]], "Ta": [[3.889, 10.993, 10.202], [1.539, 6.299, 2.647], [2.425, 2.595, 1.03], [5.491, 3.363, 2.802], [3.166, 7.873, 10.831], [6.641, 0.204, 8.168], [1.006, 8.369, 7.874], [0.576, 1.404, 5.098], [6.994, 5.174, 7.885], [10.558, 0.657, 8.173], [7.935, 10.135, 1.979], [6.056, 2.568, 10.132], [3.442, 4.626, 9.13], [2.965, 0.307, 6.751], [9.97, 2.394, 10.66], [11.087, 8.857, 4.247], [10.105, 5.43, 8.497], [9.136, 2.088, 3.01], [4.849, 3.495, 6.117], [9.094, 7.254, 2.185], [5.828, 10.058, 4.771]], "Zr": [[5.221, 7.217, 2.729], [9.573, 5.486, 4.905], [0.57, 5.012, 0.105]]}}, "run_times": ["melt and quench on the learned potential PET-MAD-S 1.6 (with VASP's single points, to correct its pressure), 6 runs (99 to 103 atoms): 7,829 to 9,067 s each on 4 vCPUs (AMD EPYC).", "r²SCAN+rVV10 relaxation in VASP, 6 runs (99 to 103 atoms): 656 to 3,435 s each on 16 vCPUs (AMD EPYC, Intel Xeon).", "r²SCAN response to a field in VASP, 4 runs (99 to 102 atoms): 1,529 to 3,345 s each on 16 vCPUs (Intel Xeon).", "r²SCAN response to a field in VASP (again, by damped steps, as the Born charges had missed their sum rule), 4 runs (99 to 102 atoms): 2,303 to 5,988 s each on 16 vCPUs (AMD EPYC, Intel Xeon).", "r²SCAN+rVV10 force constants in VASP, 4 runs (99 to 102 atoms): 649 to 1,115 s each on 16 vCPUs (AMD EPYC, Intel Xeon).", "r²SCAN+rVV10 elastic constants in VASP, 6 runs (99 to 103 atoms): 1,047 to 2,082 s each on 16 vCPUs (AMD EPYC, Intel Xeon).", "HSE06 levels in VASP, 4 runs (99 to 102 atoms): 445 to 640 s each on 16 vCPUs (AMD EPYC, Intel Xeon).", "r²SCAN optical spectrum in VASP, 4 runs (99 to 102 atoms): 738 to 2,422 s each on 16 vCPUs (AMD EPYC, Intel Xeon)."]}